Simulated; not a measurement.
{"formula": "Sc5Bi4Te", "space_group": "I4/m", "property": "surface energy and work function", "of": {"face": "(1 1 0)", "termination": "half a plane of ScTe, with ScBi at 1.33 Å beneath it as cut"}, "method": {"name": "r²SCAN+rVV10 on a slab", "program": "dft", "known_error": "In our r²SCAN tests, work functions were 0.2 eV too low on average and up to 0.7 (37 faces of 16 crystals), and five elements' mean surface energies within 21% of measurement; compounds' are untested."}, "notes": ["The surface stress is rough: in our test on one face of a metal, it went from 0.8 to 1.9 N/m with the mesh and the thickness.", "The cut leaves half of one plane on each side, and a face that ends in a whole plane can have very different values.", "The cut breaks 10.1 Sc–Bi (2.97 Å) and 5.0 Sc–Te (2.99 Å) bonds per nm², for the two new faces together.", "The slab is bare and stoichiometric. A learned potential (PET-OMat) chose its cut and starting positions, from which r²SCAN+rVV10 relaxed it. A reconstruction may have been missed, and no other thickness was tried.", "The values leave out spin–orbit coupling."], "structure": {"cell": {"a": 9.421, "c": 5.958}, "sites": [["Sc", "2a", 0, 0, 0], ["Sc", "8h", 0.1986, 0.3992, 0], ["Bi", "8h", 0.1, 0.7006, 0], ["Te", "2b", 0, 0, 0.5]], "relaxed_in": "r²SCAN+rVV10", "starting_structure": "a calculated one from the Alexandria database", "slab": {"atoms": 40, "thickness_A": 13.3, "surface_cell": {"a": 5.96, "b": 13.32, "gamma": 90.0}}}, "values": {"surface_energy_J_per_m2": 0.92, "work_function_eV": 3.61, "tensile_surface_stress_averaged_over_directions_N_per_m": 0.9, "outer_atoms_move_out_from_slab_middle_A": {"Sc": -0.35, "Te": 0.09}}, "ground_state": {"method": "r²SCAN+rVV10", "program": "dft", "energy_above_hull_meV_per_atom": 8, "magnetic_order": "none"}, "notes_on_the_results": {"notes": ["Another cut of this face gives 0.91 J/m², as the mean of its two sides."]}, "run_times": {"this_property": ["The learned potential PET-OMat, first guess at the structure, which DFT may not use (10 atoms): 12 s on 4 vCPUs (AMD EPYC).", "The learned potential PET-OMat, screening and relaxations of candidate slabs, 4 runs (at most 112 atoms): from 43 s (1 face) to 5.4 min (14 faces) on 16 vCPUs (AMD EPYC), summing to 8.2 min.", "r²SCAN+rVV10 relaxation in a fixed cell (40 atoms, 21 k-points, cell with vacuum, 4 steps): 52 s on 16 vCPUs (AMD EPYC).", "r²SCAN+rVV10 single point (40 atoms, 40 k-points, cell with vacuum): 92 s on 16 vCPUs (Intel Xeon).", "r²SCAN+rVV10 single point (10 atoms, 880 k-points): 2.1 min on 4 vCPUs (Intel Xeon Platinum 8488C).", "r²SCAN+rVV10 relaxation in a fixed cell (20 atoms, 49 k-points, cell with vacuum, 5 steps): 5 s on one H100 GPU.", "r²SCAN+rVV10 relaxation in a fixed cell, 3 runs (cell with vacuum): from 41 s (40 atoms, 21 k-points, 4 steps) to 1.9 min (60 atoms, 14 k-points, 5 steps) on 16 vCPUs (AMD EPYC), summing to 3.5 min.", "r²SCAN+rVV10 single point, 4 runs: from 40 s (10 atoms, 10×10×10 k-mesh) to 2.4 min (20 atoms, 100 k-points, cell with vacuum) on 4 vCPUs, summing to 7.4 min.", "r²SCAN+rVV10 single point, 3 runs: from 1.7 min (60 atoms, 30 k-points, cell with vacuum) to 2.4 min (40 atoms, 50 k-points, cell with vacuum) on 16 vCPUs, summing to 6.2 min.", "r²SCAN+rVV10 single point (20 atoms, 420 k-points): 6 s on one H100 GPU.", "Together these used 6.1 vCPU-hours and 11 s of an H100.", "These runs were for 5 cuts of its faces together."]}}